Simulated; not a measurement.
{"formula": "WMo3", "space_group": "P2/m", "property": "relaxed structure and formation energy", "method": {"name": "r²SCAN", "program": "dft", "known_error": "On alloys and other crystals with few anions or none in our tests, it missed measured formation enthalpies by 0.05 eV per atom and volumes by 1.5% on average. Its competing phases and elements may have used one too. Put on one zero, their energies agreed within 0.13 meV per atom in nine of ten, but about one magnetic run in fifty ended in another state."}, "notes": ["A learned potential took the relaxation's first steps, and DFT finished it. No distortion of lower symmetry was looked for, except any that an order of spins or orbitals brings, so the crystal may be unstable against one.", "The values with spin–orbit coupling rest on a further run, with no atom moved. All the others leave it out.", "The hull is built from a list of measured and predicted phases of these elements, in the same method. Most of those were relaxed by a learned potential and then loosely by DFT, which in a few left the potential's cell as it was.", "In our tests the cohesive energies of 22 transition metals missed by 0.4 eV per atom on average, and a compound carries its elements' errors in proportion.", "The states at the Fermi level are averaged over about 0.1 eV.", "A label such as Mo1 counts that element's sites, in the structure's order.", "The formation energy is relative to bcc W and bcc Mo."], "caution": "Some of these results are doubtful; see the notes after them.", "values": {"formation_energy_eV_per_atom": 0.0, "energy_above_hull_meV_per_atom": 4, "cohesive_energy_eV_per_atom": 6.21, "band_gap_eV": 0.0, "states_at_fermi_level_per_eV_per_atom": 0.51, "unenhanced_sommerfeld_coefficient_mJ_per_K2_per_mol_of_atoms": 1.19, "density_g_per_cm3": 12.46, "volume_Å3_per_atom": 15.71, "magnetic_order": "none", "formation_energy_with_spin_orbit_eV_per_atom": 0.005, "band_gap_with_spin_orbit_eV": 0.0, "states_at_fermi_level_with_spin_orbit_per_eV_per_atom": 0.5, "dimensions_of_bonding": 3, "is_polar": false, "nearest_neighbours_Å": {"Mo–Mo": 2.73, "W–Mo": 2.73}, "neighbours": {"W": "12 Mo (6 at 2.73, 4 at 3.15 and 2 at 3.16 Å) and 2 W at 2.73 Å", "Mo1": "10 Mo (6 at 2.73 and 4 at 3.16 Å) and 4 W (2 at 2.73 and 2 at 3.16 Å)", "Mo2": "10 Mo (6 at 2.73 to 2.74 and 4 at 3.15 to 3.16 Å) and 4 W (2 at 2.73 and 2 at 3.15 Å)"}, "lowest_mixture_of_other_formulas": [{"formula": "WMo", "space_group": "Pm-3m", "share_of_atoms": 0.5, "formation_energy_eV_per_atom": -0.008, "structure_is_from": "OQMD"}, {"formula": "Mo", "share_of_atoms": 0.5}], "energy_above_that_mixture_meV_per_atom": 4}, "structure": {"cell": {"a": 2.733, "b": 4.462, "c": 5.234, "beta": 100.05}, "sites": [["W", "1a", 0, 0, 0], ["Mo", "1g", 0.5, 0, 0.5], ["Mo", "2n", 0.2522, 0.5, 0.7503]], "relaxed_in": "r²SCAN", "before_relaxation": {"source": "a calculated one from the Alexandria database", "space_group": "P2/m", "cell": {"a": 2.745, "b": 4.468, "c": 5.265, "beta": 99.73}, "sites": [["W", "1a", 0, 0, 0], ["Mo", "1g", 0.5, 0, 0.5], ["Mo", "2n", 0.252, 0.5, 0.7504]]}}, "notes_on_the_results": {"notes": ["Another structure of this formula, one from OQMD in space group Fm-3m, lies 3 meV per atom below the crystal, which counts as a tie, and has nearly the same volume.", "No lower state came from starting with parallel spins."]}, "run_times": {"relaxation_and_ground_state": ["The learned potential PET-MAD, first guess at the structure, which DFT may not use (4 atoms): 13 s on 4 vCPUs (AMD EPYC).", "r²SCAN single point, 4 runs (4 atoms): from 7 s (500 k-points, light settings) to 14 s (500 k-points, spin-polarised, light settings) on 4 vCPUs (AMD EPYC), summing to 41 s.", "r²SCAN relaxation (4 atoms, 588 k-points, 7 steps): 16 s on 4 vCPUs (AMD EPYC).", "r²SCAN relaxation (4 atoms, 3,420 k-points, 7 steps): 25 s on 16 vCPUs (AMD EPYC).", "r²SCAN single point with band energies (4 atoms, 700 k-points, bands at 972 k-points): 10 s on 16 vCPUs (AMD EPYC).", "r²SCAN single point with density of states (4 atoms, 2,304 k-points): 11 s on 16 vCPUs (AMD EPYC).", "r²SCAN+SOC single point with density of states (4 atoms, 2,304 k-points): 31 s on 16 vCPUs (AMD EPYC).", "Together these used 25 vCPU-minutes."]}}